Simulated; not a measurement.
{"formula": "Sr3Rh4Si4", "space_group": "Immm", "property": "relaxed structure and formation energy", "method": {"name": "r²SCAN", "program": "dft", "known_error": "On alloys and other crystals with few anions or none in our tests, it missed measured formation enthalpies by 0.05 eV per atom and volumes by 1.5% on average. Its competing phases and elements may have used any of our builds. Put on one zero, their energies agreed within 0.13 meV per atom in nine of ten, but about one magnetic run in fifty ended in another state."}, "notes": ["A learned potential took the relaxation's first steps, and DFT finished it. No distortion of lower symmetry was looked for, except any that an order of spins or orbitals brings, so the crystal may be unstable against one.", "The hull is built from a list of measured and predicted phases of these elements, in the same method. Most of those were relaxed by a learned potential and then loosely by DFT, which in a few left the potential's cell as it was.", "In our tests the cohesive energies of 22 transition metals missed by 0.4 eV per atom on average, and a compound carries its elements' errors in proportion.", "The states at the Fermi level are averaged over about 0.1 eV.", "A label such as Sr1 counts that element's sites, in the structure's order.", "The formation energy is relative to fcc Sr (ferromagnetic in r²SCAN, unlike the real metal; the moments lower that metal by about 8 meV per Sr atom), fcc Rh and diamond Si."], "caution": "Some of these results are doubtful; see the notes after them.", "structure": {"cell": {"a": 4.021, "b": 4.433, "c": 24.55}, "sites": [["Sr", "2a", 0, 0, 0], ["Sr", "4j", 0.5, 0, 0.1443], ["Rh", "4i", 0, 0, 0.2487], ["Rh", "4j", 0.5, 0, 0.3991], ["Si", "4i", 0, 0, 0.4512], ["Si", "4j", 0.5, 0, 0.2987]], "relaxed_in": "r²SCAN", "before_relaxation": {"source": "a calculated one from the Alexandria database", "space_group": "Immm", "cell": {"a": 4.058, "b": 4.442, "c": 24.629}, "sites": [["Sr", "2a", 0, 0, 0], ["Sr", "4j", 0.5, 0, 0.1443], ["Rh", "4i", 0, 0, 0.2487], ["Rh", "4j", 0.5, 0, 0.3992], ["Si", "4i", 0, 0, 0.4514], ["Si", "4j", 0.5, 0, 0.2992]]}}, "values": {"formation_energy_eV_per_atom": -0.823, "energy_above_hull_meV_per_atom": 85, "cohesive_energy_eV_per_atom": 4.99, "band_gap_eV": 0.0, "states_at_fermi_level_per_eV_per_atom": 0.33, "unenhanced_sommerfeld_coefficient_mJ_per_K2_per_mol_of_atoms": 0.77, "density_g_per_cm3": 5.97, "volume_Å3_per_atom": 19.89, "magnetic_order": "none", "dimensions_of_bonding": 3, "is_polar": false, "nearest_neighbours_Å": {"Rh–Si": 2.36, "Sr–Rh": 3.18, "Sr–Si": 3.22}, "neighbours": {"Sr1": "8 Si at 3.22 Å and 4 Rh at 3.32 Å", "Sr2": "8 Rh (4 at 3.18, 2 at 3.26 and 2 at 3.44 Å) and 6 Si (2 at 3.23 and 4 at 3.30 Å) [1 more Si at 3.79 Å]", "Rh1": "4 Si (2 at 2.36 and 2 at 2.50 Å), 4 Rh at 2.99 Å and 4 Sr (2 at 3.26 and 2 at 3.44 Å)", "Rh2": "3 Si (2 at 2.38 and 1 at 2.46 Å) and 6 Sr (4 at 3.18 and 2 at 3.32 Å)", "Si1": "2 Rh at 2.38 Å, 1 Si at 2.40 Å and 6 Sr (4 at 3.22 and 2 at 3.23 Å)", "Si2": "5 Rh (2 at 2.36, 1 at 2.46 and 2 at 2.50 Å) and 4 Sr at 3.30 Å [1 more Sr at 3.79 Å]"}, "lowest_mixture_of_other_formulas": [{"formula": "SrRhSi", "space_group": "P4/nmm", "share_of_atoms": 0.545, "formation_energy_eV_per_atom": -0.847, "structure_is_from": "OQMD"}, {"formula": "SrRh2Si2", "space_group": "I4/mmm", "share_of_atoms": 0.455, "formation_energy_eV_per_atom": -0.983, "structure_is_by_analogy": true}], "energy_above_that_mixture_meV_per_atom": 85}, "notes_on_the_results": {"notes": ["Another structure of this formula, one from Alexandria in space group I-43m, lies 42 meV per atom below the crystal. That structure has a formation energy of −0.865 eV per atom and 19.7 Å³ per atom, and is listed with 11 atoms in its primitive cell. On its own mesh of k-points, that structure's gap is zero in r²SCAN.", "No lower state came from starting with parallel or opposed spins."]}, "run_times": {"relaxation_and_ground_state": ["The learned potential PET-MAD, first guess at the structure, which DFT may not use (11 atoms): 9 s on 4 vCPUs (AMD EPYC).", "r²SCAN single point, 8 runs (11 atoms): from 11 s (144 k-points, light settings) to 37 s (144 k-points, spin-polarised, light settings) on 4 vCPUs (Intel Xeon), summing to 3.2 min.", "r²SCAN single point, 4 runs (22 atoms, spin-polarised, light settings): from 8 s to 41 s (both of those: 72 k-points) on 16 vCPUs, summing to 85 s.", "r²SCAN relaxation, 2 runs (11 atoms): 7 s (200 k-points, 6 steps) and 17 s (392 k-points, 4 steps) on 16 vCPUs.", "r²SCAN single point with band energies (11 atoms, 200 k-points, bands at 186 k-points): 20 s on 16 vCPUs (Intel Xeon).", "Together these used 48 vCPU-minutes."]}}